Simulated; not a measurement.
{"formula": "Rb2Mn2USe6", "space_group": "C2/m", "property": "relaxed structure and formation energy", "method": {"name": "r²SCAN+rVV10", "program": "dft", "known_error": "On compounds of Pa to Cm in our tests, with or without rVV10, it missed over 50 measured formation enthalpies by 0.07 to 0.08 eV per atom and 147 volumes by 2.2% on average. Its competing phases and elements may have used any of our builds. Put on one zero, their energies agreed within 0.13 meV per atom in nine of ten, but about one magnetic run in fifty ended in another state."}, "notes": ["A learned potential took the relaxation's first steps, and DFT finished it. No distortion of lower symmetry was looked for, except any that an order of spins or orbitals brings, so the crystal may be unstable against one.", "The values with spin–orbit coupling rest on a further run, with no atom moved and the spins started along c. All the others leave it out. With Pa to Cm we haven't tested the coupling's effect on the formation energy against measurement, and it can differ much between functionals and between programs.", "The hull is built from a list of measured and predicted phases of these elements, in the same method. Most of those were relaxed by a learned potential and then loosely by DFT, which in a few left the potential's cell as it was.", "In our tests the cohesive energies of 22 transition metals missed by 0.4 eV per atom on average, and a compound carries its elements' errors in proportion.", "In our tests the cohesive energies of Th to Cm missed by up to 1 eV per atom.", "A label such as Se1 counts that element's sites, in the structure's order.", "The formation energy is relative to bcc Rb, antiferromagnetic δ-Mn (lower in r²SCAN+rVV10 than its usual form), α-U and trigonal Se.", "Our list of phases has no other structure of this formula, so none was compared.", "A partly filled 5f shell has several states in r²SCAN, and a calculation can end in one that is up to 0.1 eV per atom above the lowest, with another gap and another ranking of the magnetic orders.", "The moments on uranium are the spins alone, without the orbital moment, which opposes the spin and is usually as large or larger. The real moments on uranium, and their order, may be quite different, or they may vanish.", "Uranium has no stable isotope, so this crystal is radioactive.", "Without a U, r²SCAN+rVV10 can turn an insulating sulfide or selenide with moments into a metal, as r²SCAN did GaV₄S₈ in our tests, though most such metals had no gap in HSE06 either.", "r²SCAN+rVV10 can give a metal moments that are too large, or that the real one lacks, and can choose the wrong order."], "caution": "Some of these results are doubtful; see the notes after them.", "values": {"formation_energy_eV_per_atom": -1.209, "energy_above_hull_meV_per_atom": 42, "cohesive_energy_eV_per_atom": 4.01, "band_gap_eV": 0.0, "states_at_fermi_level_per_eV_per_atom": 0.21, "unenhanced_sommerfeld_coefficient_mJ_per_K2_per_mol_of_atoms": 0.5, "density_g_per_cm3": 5.19, "volume_Å3_per_atom": 28.88, "magnetic_order": "ferromagnetic", "kind_of_order_is_decided_in_this_method": false, "net_moment_μB_per_formula_unit": 10.0, "formation_energy_with_spin_orbit_eV_per_atom": -1.196, "band_gap_with_spin_orbit_eV": 0.0, "states_at_fermi_level_with_spin_orbit_per_eV_per_atom": 0.32, "dimensions_of_bonding": 3, "is_polar": false, "nearest_neighbours_Å": {"Mn–Se": 2.62, "U–Se": 2.74, "Rb–Se": 3.36}, "neighbours": {"Rb": "6 Se (2 at 3.36, 2 at 3.41 and 2 at 3.44 Å)", "Mn": "6 Se (2 at 2.62, 2 at 2.63 and 2 at 2.76 Å) [MnSe₆ octahedron, angles 86 to 92°]", "U": "6 Se (4 at 2.74 and 2 at 2.81 Å) [USe₆ octahedron]", "Se1": "2 Mn at 2.63 Å, 1 U at 2.81 Å and 2 Rb at 3.44 Å", "Se2": "2 Mn at 2.62 and 2.76 Å, 1 U at 2.74 Å and 2 Rb at 3.36 and 3.41 Å"}, "shortest_distances_of_other_pairs_Å": {"Rb–Rb": 3.75, "Mn–U": 3.8, "Mn–Mn": 3.86}, "lowest_mixture_of_other_formulas": [{"formula": "Rb2Mn3Se4", "space_group": "Ibam", "share_of_atoms": 0.545, "formation_energy_eV_per_atom": -1.199, "structure_is_from": "the Materials Project"}, {"formula": "RbU2Se6", "space_group": "Immm", "share_of_atoms": 0.409, "formation_energy_eV_per_atom": -1.368, "structure_is_by_analogy": true}, {"formula": "Rb2Se5", "space_group": "P2_12_12_1", "share_of_atoms": 0.026, "formation_energy_eV_per_atom": -0.71, "structure_is_from": "the Materials Project"}, {"formula": "Rb2Se3", "space_group": "Cmc2_1", "share_of_atoms": 0.019, "formation_energy_eV_per_atom": -0.967, "structure_is_from": "the Materials Project"}], "energy_above_that_mixture_meV_per_atom": 42}, "structure": {"cell": {"a": 6.797, "b": 11.457, "c": 8.483, "beta": 105.9}, "sites": [["Rb", "4g", 0, 0.1638, 0], ["Mn", "4h", 0, 0.3314, 0.5], ["U", "2c", 0, 0, 0.5], ["Se", "4i", 0.2898, 0, 0.3194], ["Se", "8j", 0.2269, 0.1729, 0.6876]], "relaxed_in": "r²SCAN+rVV10", "before_relaxation": {"source": "a calculated one from the Alexandria database", "space_group": "C2/m", "cell": {"a": 6.8, "b": 11.596, "c": 8.568, "beta": 105.35}, "sites": [["Rb", "4g", 0, 0.1646, 0], ["Mn", "4h", 0, 0.3318, 0.5], ["U", "2c", 0, 0, 0.5], ["Se", "4i", 0.2906, 0, 0.3211], ["Se", "8j", 0.2278, 0.1732, 0.6834]]}}, "repeats": [{"of": "relaxation and ground state", "report": ["It gave no result. It was stopped before it finished."], "run_times": {"this_calculation": ["The learned potential PET-OMat, finite-difference Hessian to precondition DFT's relaxation, 6 runs: from 8 s to 15 s (both of those: 11 atoms) on 4 vCPUs, summing to 70 s."]}}], "notes_on_the_results": {"notes": ["The states at the Fermi level are averaged over about 0.1 eV. Its bands overlap so little that this average may be what gives it most of them, so they and the Sommerfeld coefficient are only rough.", "Through its 6 Se, Mn shares edges with 3 Mn and 3 U. Through its 6 Se, U shares edges with 6 Mn. That count leaves out Rb.", "The magnetic order is undecided, since the lowest states are too close to rank with confidence.", "It has no gap, as the valence and conduction bands overlap, by at least 0.10 eV. r²SCAN puts the filled 5f levels of uranium too high and the empty ones too low, which can close a gap, and then makes its magnetic order unreliable.", "With spin–orbit coupling it has no gap, as the valence and conduction bands, of both spins together, overlap by at least 0.10 eV. Without it there is none, as they overlap by at least 0.10 eV. The two overlaps come from different k-points, so a change in them needn't all be the coupling's."]}, "run_times": {"relaxation_and_ground_state": ["The learned potential PET-OMat, first guess at the structure, which DFT may not use (11 atoms): 10 s on 4 vCPUs (AMD EPYC).", "r²SCAN+rVV10 single point (11 atoms, 30 k-points, spin-polarised): 1.7 min on 4 vCPUs (Intel Xeon).", "r²SCAN+rVV10 single point, 8 runs (spin-polarised): from 43 s (11 atoms, 192 k-points, light settings) to 12 min (44 atoms, 84 k-points) on 16 vCPUs (Intel Xeon), summing to 30 min.", "r²SCAN+rVV10 relaxation (11 atoms, 120 k-points, spin-polarised, 11 steps): 5.7 min on 16 vCPUs (Intel Xeon).", "r²SCAN+rVV10 single point, 13 runs (spin-polarised, light settings): from 18 s (11 atoms, 180 k-points) to 1.9 min (22 atoms, 96 k-points) on 16 vCPUs, summing to 11 min.", "r²SCAN+rVV10 single point with band energies, 4 runs (11 atoms, 336 k-points, spin-polarised): from 1.9 min (bands at 34 k-points) to 3.2 min (bands at 17 k-points) on 16 vCPUs (Intel Xeon), summing to 9.2 min.", "r²SCAN+rVV10 single point with density of states (11 atoms, 63 k-points, 504-point k-mesh for the density of states, spin-polarised): 1.7 min on 16 vCPUs (Intel Xeon).", "r²SCAN+rVV10+SOC single point with density of states (11 atoms, 63 k-points, 504-point k-mesh for the density of states): 2.7 min on 16 vCPUs (Intel Xeon).", "r²SCAN+rVV10+SOC single point with band energies (11 atoms, 63 k-points, bands at 17 k-points): 63 s on 16 vCPUs (Intel Xeon).", "Together these used 17 vCPU-hours."]}}